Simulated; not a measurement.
{"film": "amorphous In–Zn oxide (In:Zn = 1:1)", "defect": "one H in an oxygen vacancy", "method": "Plane-wave PAW DFT in VASP 6.6.1, with the potentials In_d, Ga_d_GW, Zn, O and H, at 450 eV, in a periodic amorphous cell of about 72 metal atoms, made self-consistent at the one k-point (¼, ¼, ¼). Each run begins with a rough one in PBEsol, which in a charged cell gives a BRMIX warning, as it starts from neutral atoms. Every run is a single point at a structure that r²SCAN relaxed in our DFT code, in a cell that a learned potential had quenched. A defect's structure is a minimum from a search about one site. It needn't be the lowest there, nor its charge the stable one. The cell has one defect for about 100 O, and a uniform background cancels any charge. Its O are matched to the perfect film's by the least movement, which also names any vacant site, and a distance from the defect is from the nearest of that site and its H. r²SCAN and LAK are meta-GGAs, and HSE06 is a screened hybrid. A shift is a core electron's binding energy, as XPS sees it, less its element's mean in the perfect cell. An initial-state shift has no hole, and is that of the depth of r²SCAN's 1s level, for the metals too. A shift with the hole comes from the cost in total energy of taking an electron from one atom's O 1s, In 3d, Ga 2p or Zn 2p shell and out of the cell, while the valence electrons relax, without spin, and the atoms and the other core electrons are held. That cost less the 1s level's depth is set against its mean over eight O, or two atoms of that metal, drawn at random from the perfect cell, and the difference is added to the initial-state shift. A defect's cell is aligned with the perfect one on the levels of the half of the atoms that lie furthest from the defect. The atoms described are any hydroxyl's O, the nearest metal to any H on metal and, where electrons are trapped, the nearby metal or pair of metals whose spheres gain most s electrons in r²SCAN. Beside an H, those must also match the metals that hold the electrons in our DFT code. If that leaves no O or no metal, the most changed one is added, which is that within 4 Å whose 1s level the defect moves most, up or down. In, Ga and Zn count as bonded to O within 2.65, 2.35 and 2.5 Å, and to H within 2.45, 2.2 and 2.25, and H to O within 1.3.", "film's_making": "The film is modelled by 7 cubic, periodic and stoichiometric cells of 162 atoms, with no surface and no hydrogen of their own. A learned potential cooled each from a melt, at 10 K/ps from 1,900 to 700 K, at no pressure. 5 more of this film's cells were dropped for beginning to crystallise. r²SCAN relaxed the cells to zero pressure, though a cube keeps a shear stress of about 1 GPa, and aged them: it put a vacancy (neutral, and +2) or a proton at each O, or a hydride beside each metal atom, relaxed, undid that and relaxed again, and kept any form that was over 0.04 eV lower with no O–O or metal–metal bond. A wider search can still find lower ones. A sputtered or ALD film isn't made so, and its structure may differ.", "known_errors": "An initial-state shift can have the wrong sign beside a defect: in our first 450 or so defects, r²SCAN's hole added 0.4 to 1.0 eV at a hydroxyl, and took 0.3 to 1.0 eV from a metal with trapped electrons, 0.2 ± 0.1 from a hydride's metal and 0.1 ± 0.2 from an O beside a vacancy. Beside a charged defect that was alone, with no free carriers, the shifts would be roughly 0.2 eV higher for each positive charge and lower for each negative one, which can be 100% of them, and that isn't added. The few drawn atoms leave the zero of the shifts with a hole unsure by about 0.04 eV, or 8% of a shift of 0.5 eV. In five defects' cells, a cutoff of 600 eV or four k-points moved r²SCAN's shifts by at most 0.01 eV, or 2% of their mean size. Between gases, such shifts were within about 5% of those of PySCF with all electrons, though each metal had only two or three gases. No larger cell was tried, and no second code has repeated a film.", "lab_check": "Against hydroxyls' measured O 1s shifts in eight crystalline hydroxides and oxyhydroxides, r²SCAN's were 14% (0.16 eV) off on average, mostly too small, which passes our bar of 25%. LAK's and HSE06's were 12% off. In amorphous InGaZnO₄, ZnGa₂O₄ and ZnAl₂O₄, seven separations of O 1s from a metal's line, less the same in that metal's own oxide, were 92% (0.23 eV) off in r²SCAN, which misses that bar, though the sources themselves scatter by 0.1 to 0.3 eV. The shifts of metal–metal bonds in GaSe and InSe had the right sign and were 33% too small, but are too few for a test. No shift at a vacancy or a hydride was checked.", "series": "XPS shifts: single H atoms in oxygen vacancies in amorphous In–Zn oxide (In:Zn = 1:1)", "cell": {"name": "cell 3, site 139", "atoms_with_no_defect": "In36 Zn36 O90", "side_Å": 12.68, "film's_density_g/cm³": 6.32}, "charge": "+1", "hydrogen_is": "H on metal", "metals_about_the_vacant_site_in_the_perfect_film": "In3Zn", "atoms_within_4_Å_of_the_defect_or_described_below,_by_their_numbers_in_this_cell,_xyz_in_Å": "the vacant site: 0.28 -0.02 0.02; H 161: 0.00 0.00 0.00; Zn 37: -1.36 0.82 0.68; In 35: 0.01 0.92 -1.94; In 7: 0.27 -2.15 -0.53; O 150: 2.03 1.34 -1.28; O 111: 0.31 -1.12 -2.40; O 136: -1.96 1.44 -1.19; In 2: 3.02 0.06 0.01; O 97: 0.34 -2.47 1.53; O 78: 2.45 -1.95 -0.34; O 95: -2.53 -0.54 1.42; O 134: -1.03 1.58 2.42; O 145: 2.15 1.98 1.44; Zn 45: -1.19 -1.60 2.48; O 73: -1.86 -2.61 -0.90; Zn 39: 0.81 1.85 2.88; In 0: 1.43 3.24 -0.08; O 129: -0.56 3.47 0.45; Zn 61: -3.23 -1.52 -0.08; O 109: 3.39 -0.42 2.01; Zn 71: -1.47 -2.09 -2.75; O 88: 0.36 3.10 -2.18; In 30: 2.72 -2.59 1.73", "atoms": [{"line": "O 1s of atom 111", "is": "the most changed O within 4 Å", "neighbours_(and_how_many_O_each_metal_has)": "Zn at 2.06 Å (4 O), In at 2.11 Å (5 O), In at 2.13 Å (5 O), In at 2.15 Å (6 O)", "from_the_defect_Å": 2.65, "in_the_perfect_film": "Zn at 2.02 Å (4 O), In at 2.11 Å (6 O), In at 2.14 Å (6 O), In at 2.19 Å (6 O)", "moved_from_there_Å": 0.11, "initial-state_shift_in_r²SCAN_eV": 0.33, "of_which_the_change_from_the_perfect_film_eV": 0.4, "shift_with_the_hole_eV": {"r²SCAN": 0.29, "LAK": 0.31, "HSE06": 0.34}}, {"line": "Zn 2p of atom 37", "is": "the nearest metal to an H on metal", "neighbours": "O at 1.92, 1.95 and 2.06 Å; H at 1.73 Å; nearest metal Zn at 2.83 Å", "from_the_defect_Å": 1.73, "in_the_perfect_film": "O at 1.93, 1.96, 1.97 and 2.07 Å; nearest metal Zn at 2.82 Å", "moved_from_there_Å": 0.04, "initial-state_shift_in_r²SCAN_eV": 0.7, "of_which_the_change_from_the_perfect_film_eV": 0.76, "shift_with_the_hole_eV": {"r²SCAN": 0.31, "LAK": 0.3, "HSE06": 0.32}}], "other_atoms_within_4_Å": {"columns": "the atom (and its neighbours), its distance from the defect in Å, its initial-state shift in r²SCAN, and the change in that from the perfect film, in eV", "rows": ["In 35 (5 O and 1 H, was 6 O) 2.14 0.37 0.33", "In 7 (5 O and 1 H, was 6 O) 2.20 -0.02 0.42", "O 150 (In4) 2.57 0.60 0.26", "O 136 (In3Zn) 2.70 0.61 0.12", "In 2 (5 O) 2.74 0.68 0.31", "O 97 (In2Zn2) 2.87 0.26 0.25", "O 78 (In3Zn) 2.92 0.30 0.31", "O 95 (InZn3) 2.95 -0.13 0.08", "O 134 (Zn4) 3.07 -0.17 0.07", "O 145 (In3Zn) 3.09 0.19 -0.12", "Zn 45 (4 O) 3.18 -0.12 0.02", "O 73 (In2Zn2) 3.33 0.15 0.05", "Zn 39 (4 O) 3.46 -0.32 -0.06", "In 0 (5 O) 3.46 0.36 0.04", "O 129 (In2Zn) 3.55 -0.47 0.06", "Zn 61 (4 O) 3.57 -0.03 0.01", "O 109 (In4) 3.71 -0.05 0.04", "Zn 71 (4 O) 3.75 -0.19 0.07", "O 88 (In4) 3.81 -0.04 0.12", "In 30 (6 O) 3.93 -0.06 0.08"]}, "initial-state_shifts_in_r²SCAN_of_the_cell's_89_O": {"mean_change_from_the_perfect_film_of_the_12_within_4_Å_eV": 0.14, "greatest_eV": {"here": 0.86, "at_the_same_sites_in_the_perfect_film": 0.83}, "number_over_+0.8_eV": {"here": 1, "at_the_same_sites_in_the_perfect_film": 1}}, "rough_addition_to_the_shifts_beside_the_defect_if_it_were_alone,_with_no_background_or_free_carriers,_as_a_point_charge_in_the_film's_calculated_static_permittivity_eV": 0.18, "mean_seconds_for_one_hole_on_16_vCPUs,_with_the_last_two_starting_from_r²SCAN's_orbitals": {"the start in PBEsol": 239, "r²SCAN": 574, "LAK": 556, "HSE06": 2060}, "run_times": ["r²SCAN ground state, with core levels and field gradients, in VASP, 2 runs (162 atoms): 647 to 653 s each on 16 vCPUs (AMD EPYC, Intel Xeon).", "single points with a core hole in r²SCAN, then LAK, then HSE06, in VASP, 2 runs (162 atoms): 3,415 to 3,443 s each on 16 vCPUs (AMD EPYC, Intel Xeon).", "LAK ground state, with core levels and field gradients, in VASP (162 atoms): 728 s on 16 vCPUs (Intel Xeon).", "HSE06 ground state, with core levels and field gradients, in VASP (162 atoms): 2,786 s on 16 vCPUs (Intel Xeon)."]}